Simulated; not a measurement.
{"step": "BH2N(C(CH3)(NCH3))(CH3)* → Me-amd* + BH2*", "abbreviations": {"Me-amd": "N,N'-dimethylacetamidinate, C4H9N2"}, "face": "Ru(10-11)", "about": "Part of a network of reactions for the thermal atomic layer deposition of Ru on itself. The slab was cut from the crystal at rev-vdW-DF2's lattice (a = 2.711, c = 4.276 Å), and is 6.5 Å thick, with its lowest 50% of atoms held. In rev-vdW-DF2 its surface energy is 10% above that of the lowest face that was tried, (0001). In rev-vdW-DF2's tests of this slab with Cl, CO and an adatom, a finer k-mesh than the energies' moved an energy of adsorption by up to 0.02 eV (1.0%), a wider cell (where the site was the same) by 0.008 eV (0.4%), and more held layers by 0.09 eV (4.8%), where the percentages are of those energies' mean size.", "method": "Plane-wave PAW DFT in our DFT code. rev-vdW-DF2 made the structures and vibrations, from starts that learned potentials proposed, and r²SCAN+rVV10, optB88-vdW and RPBE are single points on those structures. optB88-vdW is close kin to rev-vdW-DF2, so their agreement shows little, and RPBE has no dispersion, so it binds large fragments too weakly. A star marks what is adsorbed. Each fragment is alone in its cell on a clean face, where a film that grows is crowded and rough. Energies are electronic, with no zero-point energy unless they say so. The slab is Ru56, with its lowest 28 atoms held, in a cell of 0.93 nm² by 25 Å, with a dipole correction. Its k-mesh is 2×2 shifted for structures and 3×3 for energies, which are extrapolated from a Gaussian smearing of 0.2 eV. Each energy had a search for lower electronic states. rev-vdW-DF2's also tested for a magnet, and the other methods have spin only where it found one. Wavenumbers are with the slab held still, so by the reduced mass the stretch of a bond to one of its atoms is too low, by up to about half where that atom is much the lighter. Reactants and products are each at their lowest found, and apart, from runs that aren't among those timed here. Free molecules and solids were relaxed in rev-vdW-DF2 too, in cells and meshes of their own, and each method has one cutoff for them and the slab. Atoms count as bonded within 1.22 times the sum of their covalent radii plus 0.1 Å, and hollows of different stacking aren't told apart.", "search": "The learned potential PET-MAD began 18 scans and 40 guesses with the bonds half made, and refined the lowest, which it also tried at 24 other places. Another learned potential climbed from 32 copies of the lowest tops. DFT tried 4 of the lowest paths, and a lower one may exist. Moves between sites and conformers are taken to be faster than the step. One calculator jumped between all these structures, which is the likely cause of any warning on its trajectory's energy.", "known_errors": ["Against 15 barriers of small molecules on Ru, Rh, Ir and NiAl, derived from measurements (three are those of functionals that match molecular beams, one of them RPBE), the mean absolute error was 0.41 eV (46% of the mean size) in rev-vdW-DF2, 0.50 (55%) in r²SCAN+rVV10, 0.35 (39%) in optB88-vdW and 0.16 (18%) in RPBE. On average rev-vdW-DF2 put the 7 from the gas 0.56 eV (77%) too low, the 5 splittings on the surface 0.29 eV (31%) too low and the 3 recombinations 0.28 eV (22%) too high. In rev-vdW-DF2, 29 differences between them of over 0.2 eV (0.87 on average) were 58% off, and 86% had the right sign. So rev-vdW-DF2 missed our pass mark (0.2 eV and 25%, with differences under 50% off and 85% right in sign). RPBE met it. Trends between faces are barely tested. No measured case had a halogen, a precursor or a large ligand, or was on Mo or a silicide.", "A random 162 steps were searched again on PET-MAD alone, about three times as hard and from another seed. In rev-vdW-DF2 its top was over 0.1 eV lower (about 14% of a typical barrier) in 24, and that much higher in 11. Only 10 of the lower ones were converged saddles that lead to the products, and those were at most 0.5 eV lower.", "As a test of the program alone, VASP made r²SCAN+rVV10 single points on the same structures for 1099 steps of smaller fragments without spin. Its barriers differed from our DFT code's by a mean 0.004 eV (0.6% of their mean size), and by at most 0.03."], "outcome": "The top is a saddle that was converged on DFT's forces, with a negative curvature along its mode. DFT relaxations from its two sides gave the structures before and after it. Those could stop at 0.05 eV/Å, so either may be a shelf and no true minimum.", "top_above_the_reactants_eV": {"rev-vdW-DF2": 1.13, "r²SCAN+rVV10": 1.16, "optB88-vdW": 1.16, "RPBE": 1.11, "range": "0.05 eV, 4% of their mean size (0.03 eV without RPBE)"}, "top_above_the_free_molecule_eV": {"rev-vdW-DF2": -2.66, "r²SCAN+rVV10": -3.16, "optB88-vdW": -2.41, "RPBE": -0.52, "range": "2.64 eV, 121% of their mean size (0.75 eV without RPBE)", "signs": "agree"}, "reaction_energy_eV": {"rev-vdW-DF2": -0.02, "r²SCAN+rVV10": -0.13, "optB88-vdW": 0.02, "RPBE": -0.07, "range": "0.15 eV, of values near zero (0.15 eV without RPBE)", "signs": "too near zero to tell"}, "rates": {"about": "By transition-state theory, at kT/h over the highest in free energy of the top and the two sides, with no tunnelling, diffusion or count of equivalent paths. Where two fragments meet, a constant is per site, and is to be multiplied by both coverages. The adsorbate's atoms vibrate harmonically on a rigid slab, with imaginary modes and those under 50 cm⁻¹ raised to that, which understates the entropy of what is loosely bound.", "°C": [200, 300, 400], "forward": {"rev-vdW-DF2_zero_point_change_to_the_top_eV": -0.1, "rev-vdW-DF2_prefactor_over_the_top_at_300_°C_per_s": "1.9e+13", "log10_rate_constant_per_s": {"rev-vdW-DF2": [2.2, 4.2, 5.6], "r²SCAN+rVV10": [1.9, 4.0, 5.4], "optB88-vdW": [1.9, 4.0, 5.4], "RPBE": [2.4, 4.4, 5.8], "range": [0.5, 0.4, 0.4], "range_without_RPBE": [0.3, 0.2, 0.2]}}, "backward": {"rev-vdW-DF2_zero_point_change_to_the_top_eV": -0.02, "rev-vdW-DF2_prefactor_over_the_top_at_300_°C_per_s": "6.4e+12", "log10_rate_constant_per_s": {"rev-vdW-DF2": [0.7, 2.8, 4.3], "r²SCAN+rVV10": [-0.8, 1.6, 3.3], "optB88-vdW": [0.8, 2.9, 4.4], "RPBE": [0.4, 2.6, 4.1], "range": [1.6, 1.3, 1.1], "range_without_RPBE": [1.6, 1.3, 1.1]}}, "from_the_gas": {"about": "Of an ideal gas that is trapped at every collision, and then either leaves or takes this step, on 15 sites a nm².", "collisions_per_site_and_s_at_10_Pa": [8200.0, 7400.0, 6800.0], "log10_chance_per_collision": {"rev-vdW-DF2": [0.0, 0.0, 0.0], "r²SCAN+rVV10": [0.0, 0.0, 0.0], "optB88-vdW": [0.0, 0.0, 0.0], "RPBE": [-0.3, -1.2, -1.9], "range": [0.3, 1.2, 1.9], "range_without_RPBE": [0.0, 0.0, 0.0]}}}, "in_rev-vdW-DF2": {"apart": {"BH2N(C(CH3)(NCH3))(CH3)*": "B to 4 Ru; H to 1 Ru (×2); N to 1 Ru; C to 1 Ru; N to 2 Ru", "BH2*": "B to 4 Ru; H to 1 Ru (×2)", "Me-amd*": "N to 2 Ru (×2); C to 2 Ru"}, "along_the_path": {"before": {"eV_against_the_top_on_the_structures_mesh": -1.13, "parting_B1–N4_Å": 1.51, "bonded": "B to 4 Ru; H to 1 Ru (×2); N to 1 Ru; C to 1 Ru; N to 2 Ru"}, "top": {"eV_against_the_top_on_the_structures_mesh": 0.0, "parting_B1–N4_Å": 2.35, "bonded": "B to 4 Ru; H to 1 Ru (×2); N to 1 Ru; C to 1 Ru; N to 2 Ru"}, "after": {"eV_against_the_top_on_the_structures_mesh": -0.49, "parting_B1–N4_Å": 3.0, "bonded": "B to 4 Ru; H to 1 Ru (×2); N to 2 Ru (×2); C to 1 Ru"}}, "at_the_top": {"bonds_to_the_slab_Å": {"B1–Ru(s)": [2.16, 2.17, 2.23, 2.24], "H2–Ru(s)": [1.95], "H3–Ru(s)": [1.84], "N4–Ru(s)": [2.02], "C9–Ru(s)": [2.18], "N14–Ru(s)": [2.1, 2.12]}, "own_bonds_Å": {"B1–H2": 1.29, "B1–H3": 1.32, "N4–C5": 1.46, "N4–C9": 1.41, "C9–C10": 1.51, "C9–N14": 1.41, "N14–C15": 1.47}, "bader_charge_e": -0.77, "bader_charges_e": {"B1": 0.63, "N4": -0.99, "C5": 0.33, "C9": 0.63, "C10": 0.02, "N14": -1.02, "C15": 0.31}, "work_function_eV": {"clean": 5.2, "with_it": 4.0}, "d_band_centre_of_the_bonded_atoms_when_clean_eV": -1.38, "largest_move_of_a_slab_atom_Å": 0.19, "wavenumbers_cm-1": "253i 101 124 129 151 169 185 221 250 269 295 316 342 348 363 380 480 537 560 592 618 649 757 901 996 1019 1054 1069 1070 1084 1097 1125 1217 1256 1345 1377 1386 1390 1409 1418 1423 1429 1433 1748 1914 2859 2876 2910 2929 2934 2978 2995 3001 3037", "structure_Å": "B1 0.00 0.00 0.94; H2 -0.82 0.61 1.73; H3 0.69 -0.98 1.50; N4 1.64 1.48 1.76; C5 1.02 2.26 2.82; H6 0.76 1.63 3.69; H7 0.10 2.72 2.44; H8 1.70 3.07 3.15; C9 2.81 0.75 2.05; C10 2.83 -0.12 3.28; H11 1.90 -0.70 3.34; H12 3.67 -0.82 3.26; H13 2.91 0.49 4.20; N14 3.98 1.41 1.64; C15 5.14 1.44 2.54; H16 5.99 1.92 2.02; H17 4.89 2.05 3.43; H18 5.46 0.44 2.85; Ru(s) 1.29 1.40 -0.23; Ru(s) 1.25 -1.36 -0.22; Ru(s) -1.40 1.37 0.03; Ru(s) -1.45 -1.41 -0.03; Ru(s) 3.57 -0.01 0.16; Ru(s) 3.55 2.79 0.09"}}, "notes": ["No barrier was sought between the gas and its adsorbed state."], "run_times": ["a search for a fragment's poses with the learned potential PET-MAD (74 atoms): 560 s on 16 vCPUs (AMD EPYC).", "a search for a step's saddles with the learned potential PET-MAD (74 atoms): 442 s on 16 vCPUs (AMD EPYC).", "rev-vdW-DF2 search for a saddle and its ends in our DFT code, with the learned potential PET-MAD choosing the steps, 2 runs (74 atoms): 519 to 699 s each on 16 vCPUs (AMD EPYC).", "rev-vdW-DF2 relaxation of a slab in our DFT code (56 atoms): 27 s on 16 vCPUs (AMD EPYC).", "rev-vdW-DF2 single point on a slab in our DFT code, with a search for lower electronic states, 3 runs (56 to 74 atoms): 19 to 386 s each on 16 vCPUs (AMD EPYC).", "r²SCAN+rVV10 single point on a slab in our DFT code, with a search for lower electronic states, 2 runs (56 to 74 atoms): 107 to 146 s each on 16 vCPUs (AMD EPYC).", "optB88-vdW single point on a slab in our DFT code, with a search for lower electronic states, 2 runs (56 to 74 atoms): 44 to 68 s each on 16 vCPUs (AMD EPYC, Intel Xeon).", "RPBE single point on a slab in our DFT code, with a search for lower electronic states, 2 runs (56 to 74 atoms): 29 to 32 s each on 16 vCPUs (AMD EPYC).", "searches for saddles and their ends with a learned potential, and not DFT (74 atoms): 27 s on one shared H100.", "rev-vdW-DF2 force constants of an adsorbate by finite differences in our DFT code, 3 runs (74 atoms): 477 to 705 s each on 16 vCPUs (AMD EPYC, Intel Xeon)."]}